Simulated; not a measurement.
{"formula": "Ca5Rh", "space_group": "Pnma", "property": "orbital make-up of the electronic states", "method": {"name": "r²SCAN, with Löwdin's projections of the states", "program": "our DFT code", "known_error": "In our tests on 61 crystals, our DFT code and VASP agreed within 0.05 eV on a centre and 1 point on a share nine times in ten, but another choice of orbitals often changes a share by 10 to 60% of itself, and typically moves a centre by 0.1 eV, or by 0.3 for an early metal's d and 0.7 for a metal's p."}, "notes": ["Our DFT code projects the states on free atoms' orbitals, made orthogonal by Löwdin's method, and our own script averages over energy, so counts and shares are approximate.", "A shell's centre is the mean energy of the middle 80% of its filled states, over all its element's atoms, and its marks are the means around their 10% and 90% points. Its count includes its share of the bonds, so a formally empty shell has one too.", "Energies are from the Fermi level, and states are counted down to −12 eV. A shell may have gaps between its marks, so its centre is a mean and needn't be a level. Weight in a distant band can pull a mark far out, and the centre too.", "Densities of states are of both spins, and are converged to about 5%, except beside narrow peaks and in dips. Those at the Fermi level are averaged over about 0.1 eV, so beside a steep edge they take in its tail.", "The rest of the states lies in shells that aren't named, such as most elements' outer s, or in no orbital, as between the atoms. Most metals' empty p shells aren't projected on, so their neighbours' counts and shares take in part of that weight.", "The empty d shell of Ca is projected on for the shares, and not for the counts.", "The d shell of Ca is wide enough to take in part of the neighbours' states, so its weight at the Fermi level can be too high."], "values": {"filled_shells": {"Rh 4d": {"electrons_per_atom": 9.1, "centre_eV": -1.89, "lower_mark_eV": -2.2, "upper_mark_eV": -1.5}}, "states_at_the_fermi_level_per_eV_per_atom": 0.65, "mean_states_per_eV_per_atom_in_ranges_from_the_fermi_level": {"−1.5 to 0 eV": 0.59, "−0.3 to 0 eV": 0.62, "0 to 0.3 eV": 0.74, "0 to 1.5 eV": 1.07}, "shares_at_the_fermi_level_percent": {"Ca 3d": 61, "Rh 4d": 5, "the rest": 34}, "states_at_the_fermi_level_per_eV_per_atom_of_its_element": {"Ca 3d": 0.47, "Rh 4d": 0.21}}, "structure": {"cell": {"a": 7.571, "b": 16.056, "c": 6.785}, "sites": [["Ca", "4c", 0.0887, 0.25, 0.1565], ["Ca", "8d", 0.0363, 0.6463, 0.3221], ["Ca", "8d", 0.1937, 0.5639, 0.8535], ["Rh", "4c", 0.2574, 0.25, 0.5338]], "relaxed_in": "r²SCAN", "starting_structure": "a calculated one from the Materials Project"}, "ground_state": {"method": "r²SCAN", "program": "our DFT code", "energy_above_hull_meV_per_atom": 0, "magnetic_order": "none"}, "notes_on_the_results": {"notes": ["Within 1.5 eV of the Fermi level the density of states, per eV and atom and averaged over about 0.1 eV, is highest (1.37) at +0.85 eV. Within 1.5 eV of the Fermi level it is lowest (0.50) at −1.25 eV."]}, "run_times": {"this_property": ["Our DFT code, r²SCAN single point with density of states, 2 runs (24 atoms, 90 k-points, 360-point k-mesh for the density of states): 95 to 96 s each on 16 vCPUs (AMD EPYC).", "Of these, the runs added for the analysis of the shells (methods run: r²SCAN) used 25 vCPU-minutes.", "Of these, the runs added for the analysis of the Fermi level (methods run: r²SCAN) used 26 vCPU-minutes.", "A calculation may also rest on runs that weren't added for it."]}}